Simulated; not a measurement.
{"step": "MoO2Cl2* + Si* → MoO2Cl* + SiCl*", "face": "Mo(111)", "about": "Part of a network of reactions for the thermal atomic layer deposition of Mo on itself. The slab was cut from the crystal at rev-vdW-DF2's lattice (a = 3.149 Å), and is 9.7 Å thick, with its lowest 50% of atoms held. In rev-vdW-DF2 its surface energy is 8% above that of the lowest face that was tried, (110). In rev-vdW-DF2's tests of this slab with Cl, CO and an adatom, a finer k-mesh than the energies' moved an energy of adsorption by up to 0.03 eV (1.5%), a wider cell (where the site was the same) by 0.010 eV (0.6%), and more held layers by 0.06 eV (3.7%), where the percentages are of those energies' mean size.", "method": "Plane-wave PAW DFT in our DFT code. rev-vdW-DF2 made the structures and vibrations, from starts that learned potentials proposed, and r²SCAN+rVV10, optB88-vdW and RPBE are single points on those structures. optB88-vdW is close kin to rev-vdW-DF2, so their agreement shows little, and RPBE has no dispersion, so it binds large fragments too weakly. A star marks what is adsorbed. Each fragment is alone in its cell on a clean face, where a film that grows is crowded and rough. Energies are electronic, with no zero-point energy unless they say so. The slab is Mo84, with its lowest 42 atoms held, in a cell of 1.20 nm² by 25 Å, with a dipole correction. Its k-mesh is 2×2 shifted for structures and 3×3 shifted for energies, which are extrapolated from a Gaussian smearing of 0.2 eV. Each energy had a search for lower electronic states. rev-vdW-DF2's also tested for a magnet, and the other methods have spin only where it found one. Wavenumbers are with the slab held still, so by the reduced mass the stretch of a bond to one of its atoms is too low, by up to about half where that atom is much the lighter. Reactants and products are each at their lowest found, and apart, from runs that aren't among those timed here. For a metal complex that any cycle doses, a whole silane, H2, O2, O3 and N2O, that is only among the forms in which it lands from the gas. Atoms count as bonded within 1.22 times the sum of their covalent radii plus 0.1 Å, and hollows of different stacking aren't told apart.", "search": "The learned potential PET-MAD began 18 scans and 40 guesses with the bonds half made, and refined the lowest, which it also tried at 24 other places. Another learned potential climbed from 32 copies of the lowest tops. DFT tried 2 of the lowest paths, and a lower one may exist. Moves between sites and conformers are taken to be faster than the step. One calculator jumped between all these structures, which is the likely cause of any warning on its trajectory's energy.", "known_errors": ["Against 15 barriers of small molecules on Ru, Rh, Ir and NiAl, derived from measurements (three are those of functionals that match molecular beams, one of them RPBE), the mean absolute error was 0.41 eV (46% of the mean size) in rev-vdW-DF2, 0.50 (55%) in r²SCAN+rVV10, 0.35 (39%) in optB88-vdW and 0.16 (18%) in RPBE. On average rev-vdW-DF2 put the 7 from the gas 0.56 eV (77%) too low, the 5 splittings on the surface 0.29 eV (31%) too low and the 3 recombinations 0.28 eV (22%) too high. In rev-vdW-DF2, 29 differences between them of over 0.2 eV (0.87 on average) were 58% off, and 86% had the right sign. So rev-vdW-DF2 missed our pass mark (0.2 eV and 25%, with differences under 50% off and 85% right in sign). RPBE met it. Trends between faces are barely tested. No measured case had a halogen, a precursor or a large ligand, or was on Mo or a silicide.", "In all 26 whole reactions that were checked against tabulated enthalpies (of metal halides, carbonyls and RuO₄), all four methods put the way from the gaseous precursor to the film too far uphill, by a mean 1.6 to 1.9 eV a molecule (47% to 57% of the mean size). Their spread doesn't show this error, and how it's shared among the steps is unknown.", "A random 162 steps were searched again on PET-MAD alone, about three times as hard and from another seed. In rev-vdW-DF2 its top was over 0.1 eV lower (about 14% of a typical barrier) in 24, and that much higher in 11. Only 10 of the lower ones were converged saddles that lead to the products, and those were at most 0.5 eV lower.", "As a test of the program alone, VASP made r²SCAN+rVV10 single points on the same structures for 1099 steps of smaller fragments without spin. Its barriers differed from our DFT code's by a mean 0.004 eV (0.6% of their mean size), and by at most 0.03."], "outcome": "The top is a saddle that was converged on DFT's forces, with a negative curvature along its mode. DFT relaxations from its two sides gave the structures before and after it. Those could stop at 0.05 eV/Å, so either may be a shelf and no true minimum.", "top_above_the_reactants_eV": {"rev-vdW-DF2": 0.49, "r²SCAN+rVV10": 0.63, "optB88-vdW": 0.45, "RPBE": 0.27, "range": "0.36 eV, 78% of their mean size (0.18 eV without RPBE)"}, "reaction_energy_eV": {"rev-vdW-DF2": 0.66, "r²SCAN+rVV10": 0.76, "optB88-vdW": 0.62, "RPBE": 0.33, "range": "0.43 eV, 73% of their mean size (0.14 eV without RPBE)", "signs": "agree"}, "rates": {"about": "By transition-state theory, at kT/h over the highest in free energy of the top and the two sides, with no tunnelling, diffusion or count of equivalent paths. Where two fragments meet, a constant is per site, and is to be multiplied by both coverages. The adsorbate's atoms vibrate harmonically on a rigid slab, with imaginary modes and those under 50 cm⁻¹ raised to that, which understates the entropy of what is loosely bound.", "°C": [200, 300, 400], "forward": {"rev-vdW-DF2_zero_point_change_to_the_top_eV": -0.01, "rev-vdW-DF2_prefactor_over_the_top_at_300_°C_per_s": "6.7e+12", "log10_rate_constant_per_s": {"rev-vdW-DF2": [6.9, 8.2, 9.2], "r²SCAN+rVV10": [5.8, 7.4, 8.2], "optB88-vdW": [7.4, 8.6, 9.5], "RPBE": [10.1, 10.6, 10.9], "range": [4.3, 3.2, 2.7], "range_without_RPBE": [1.6, 1.2, 1.3]}}, "backward": {"rev-vdW-DF2_zero_point_change_to_the_top_eV": 0.0, "rev-vdW-DF2_prefactor_over_the_top_at_300_°C_per_s": "8.6e+11", "log10_rate_constant_per_s": {"rev-vdW-DF2": [13.0, 13.1, 13.1], "r²SCAN+rVV10": [13.0, 13.1, 12.9], "optB88-vdW": [13.0, 13.1, 13.1], "RPBE": [12.6, 12.5, 12.4], "range": [0.4, 0.6, 0.7], "range_without_RPBE": [0.0, 0.0, 0.2]}}}, "in_rev-vdW-DF2": {"apart": {"MoO2Cl2*": "Mo to 7 Mo; Cl to 2 Mo (×2); O to 2 Mo; O to 1 Mo", "Si*": "Si to 7 Mo", "MoO2Cl*": "Mo to 7 Mo; Cl to 1 Mo; O to 2 Mo (×2)", "SiCl*": "Si to 7 Mo"}, "along_the_path": {"before": {"eV_against_the_top_on_the_structures_mesh": -0.1, "parting_Mo1–Cl2_Å": 2.56, "forming_Cl2–Si6_Å": 3.13, "bonded": "Mo to 7 Mo; Cl to 1 Mo (×2); O to 2 Mo; O to 1 Mo; Si to 7 Mo"}, "top": {"eV_against_the_top_on_the_structures_mesh": 0.0, "parting_Mo1–Cl2_Å": 3.12, "forming_Cl2–Si6_Å": 2.69, "bonded": "Mo to 7 Mo; Cl to 1 Mo (×2); O to 2 Mo; O to 1 Mo; Si to 7 Mo"}, "after": {"eV_against_the_top_on_the_structures_mesh": -0.05, "parting_Mo1–Cl2_Å": 3.7, "forming_Cl2–Si6_Å": 2.36, "bonded": "Mo to 7 Mo; Cl to 1 Mo (×2); O to 2 Mo; O to 1 Mo; Si to 7 Mo"}}, "at_the_top": {"bonds_to_the_slab_Å": {"Mo1–Mo(s)": [2.6, 2.73, 2.74, 2.79, 3.04, 3.14, 3.21], "Cl2–Mo(s)": [2.49], "Cl3–Mo(s)": [2.39], "O4–Mo(s)": [2.02, 2.04], "O5–Mo(s)": [1.91], "Si6–Mo(s)": [2.51, 2.64, 2.65, 2.65, 2.88, 2.96, 2.96]}, "own_bonds_Å": {"Mo1–Cl3": 2.54, "Mo1–O4": 2.03, "Mo1–O5": 1.92, "Cl2–Si6": 2.69}, "bader_charge_e": -2.31, "bader_charges_e": {"Mo1": 1.05, "Cl2": -0.55, "Cl3": -0.54, "O4": -1.05, "O5": -0.99, "Si6": -0.24}, "work_function_eV": {"clean": 4.27, "with_it": 5.08}, "d_band_centre_of_the_bonded_atoms_when_clean_eV": -0.17, "largest_move_of_a_slab_atom_Å": 0.27, "wavenumbers_cm-1": "68i 78 84 107 140 157 178 187 196 211 246 283 288 415 420 432 524 628", "structure_Å": "Mo1 0.00 0.00 1.10; Cl2 -2.39 -1.30 2.62; Cl3 2.09 -0.26 2.52; O4 -0.01 -2.03 1.20; O5 -0.49 1.69 1.87; Si6 -4.37 -1.38 0.80; Mo(s) -0.08 0.06 -1.50; Mo(s) 1.61 2.01 -0.70; Mo(s) -2.64 0.53 -0.65; Mo(s) 0.80 -2.37 -0.62; Mo(s) -0.92 2.46 0.18; Mo(s) 2.56 -0.33 0.17; Mo(s) -1.82 -1.86 0.26; Mo(s) -4.28 -1.39 -1.70; Mo(s) -6.78 -0.90 -0.70; Mo(s) -3.47 -3.79 -0.67; Mo(s) -5.97 -3.33 0.04; Mo(s) -5.13 1.04 0.02"}}, "notes": ["In rev-vdW-DF2, r²SCAN+rVV10, optB88-vdW, RPBE the top lies below the reactants or the products, so the barrier is only the rise to the higher of those."], "notes_on_the_results": {"doubts": ["The minimum just after the top lies 0.22 eV below the products apart, so the way back from there is that much higher."]}, "run_times": ["a search for a fragment's poses with the learned potential PET-MAD (89 atoms): 990 s on 16 vCPUs (AMD EPYC).", "a search for a step's saddles with the learned potential PET-MAD (90 atoms): 500 s on 16 vCPUs (Intel Xeon).", "rev-vdW-DF2 search for a saddle and its ends in our DFT code, with the learned potential PET-MAD choosing the steps (90 atoms): 780 s on 16 vCPUs (Intel Xeon).", "rev-vdW-DF2 relaxation of a slab in our DFT code (84 atoms): 71 s on 16 vCPUs (Intel Xeon).", "rev-vdW-DF2 single point on a slab in our DFT code, with a search for lower electronic states, 3 runs (84 to 90 atoms): 55 to 961 s each on 16 vCPUs (AMD EPYC, Intel Xeon).", "r²SCAN+rVV10 single point on a slab in our DFT code, with a search for lower electronic states, 2 runs (84 to 90 atoms): 183 to 292 s each on 16 vCPUs (AMD EPYC).", "optB88-vdW single point on a slab in our DFT code, with a search for lower electronic states, 2 runs (84 to 90 atoms): 81 to 354 s each on 16 vCPUs (Intel Xeon).", "RPBE single point on a slab in our DFT code, with a search for lower electronic states, 2 runs (84 to 90 atoms): 127 to 168 s each on 16 vCPUs (Intel Xeon).", "searches for saddles and their ends with a learned potential, and not DFT (90 atoms): 35 s on one shared H100.", "rev-vdW-DF2 force constants of an adsorbate by finite differences in our DFT code (90 atoms): 2,346 s on 16 vCPUs (Intel Xeon)."]}